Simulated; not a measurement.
{"formula": "Na2BeGeO4", "space_group": "P2_1/c", "property": "band gap under pressure", "method": {"name": "r²SCAN, from cells of slightly less and more volume with the shape and atoms relaxed, at 0 K", "program": "dft", "known_error": "In our tests of r²SCAN on nine mostly stiff crystals without moments, the gap's dE/d ln V was on average 1.0 eV from the measured one and its dE/dP 7 meV per GPa, though a soft crystal's error per GPa can be many times that."}, "notes": ["The remaining notes are on the crystal's structure and ground state.", "The gap in r²SCAN is typically 20 to 30% too narrow, by our tests."], "structure": {"cell": {"a": 7.221, "b": 4.996, "c": 10.088, "beta": 90.29}, "sites": [["Na", "4e", 0.0009, 0.2096, 0.3906], ["Na", "4e", 0.2606, 0.6844, 0.3627], ["Be", "4e", 0.4995, 0.6566, 0.0871], ["Ge", "4e", 0.279, 0.1557, 0.1601], ["O", "4e", 0.0517, 0.2379, 0.1222], ["O", "4e", 0.3123, 0.6882, 0.6269], ["O", "4e", 0.3142, 0.218, 0.3306], ["O", "4e", 0.4545, 0.171, 0.5747]], "relaxed_in": "r²SCAN", "starting_structure": "a calculated one from the Materials Project"}, "values": {"gap_slope_with_pressure_meV_per_GPa": 62.9, "gap_slope_with_log_volume_eV": -5.12, "least_direct_gap_slope_with_log_volume_eV": -4.69, "hydrostatic_bulk_modulus_GPa": 81.4}, "ground_state": {"method": "r²SCAN", "program": "dft", "energy_above_hull_meV_per_atom": 0, "band_gap_eV": 4.61, "magnetic_order": "none"}, "notes_on_the_results": {"notes": ["With 2% less and more volume (steps of 0.02 in ln V), and the shape and atoms relaxed, the pressure changes by +1.69 and −1.57 GPa, which is a bulk modulus of 81.4 GPa. Each 1% of volume changes a by 0.14%, b by 0.45% and c by 0.41%, and the angles too.", "The r²SCAN gap changes by +103 meV when squeezed and by −102 meV when stretched, so dE/d ln V is −5.12 eV and dE/dP is 62.9 meV per GPa.", "The least direct gap changes by +93 meV when squeezed and by −94 meV when stretched, so its dE/d ln V is −4.69 eV and its dE/dP is 57.6 meV per GPa."]}, "run_times": {"this_property": ["r²SCAN relaxation in a fixed cell, 7 runs (32 atoms, 108 k-points): from 17 s (3 steps) to 57 s (5 steps) on 16 vCPUs, summing to 4.5 min.", "r²SCAN single point with band energies, 3 runs (32 atoms, 32 k-points, bands at 32 k-points): 9 to 10 s each on 16 vCPUs (Intel Xeon), summing to 28 s.", "Together these used 80 vCPU-minutes."]}}